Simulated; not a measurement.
{"formula": "Ra2PuSnO6", "space_group": "Fm-3m", "property": "magnetic ground state among collinear orders", "method": {"name": "r²SCAN+U (U = 1 eV on Pu)", "program": "dft", "known_error": "Our tests don't give its error for the magnetic order of a compound of Np or Pu, and it can choose the wrong order, or give one to a crystal that really has none."}, "notes": ["The moments are spins alone, and a site's is that within a sphere whose radius is about 0.4 of its atom's shortest bond.", "The values with spin–orbit coupling rest on a further run, with no atom moved and the spins started along c. All the others leave it out. A small change in an actinide's spin doesn't show that the coupling matters little.", "Nearly all the compounds of Ra from which the hull is built are copies of like elements' compounds, so a missing competing phase is likelier than usual.", "The moments on plutonium are the spins alone, without the orbital moment, which opposes the spin and is usually as large or larger. The real moments on plutonium, and their order, may be quite different, or they may vanish.", "With spin–orbit coupling a gap in r²SCAN+U is usually too narrow, so it needn't be nearer the real one than the gap without."], "caution": "Some of these results are doubtful; see the notes after them.", "values": {"magnetic_order": "ferromagnetic", "kind_of_order_is_decided_in_this_method": true, "net_moment_μB_per_formula_unit": 4.0, "magnetisation_T": 0.29, "site_moments_μB": {"Pu": 3.55}, "with_spin_orbit": {"sizes_of_spin_moments_μB": {"Pu": 3.37}, "net_spin_moment_μB_per_formula_unit": 3.84}, "without_it_on_the_same_k_points": {"sizes_of_spin_moments_μB": {"Pu": 3.55}, "net_spin_moment_μB_per_formula_unit": 4.0}, "list_of_orders": [{"order": "parallel spins", "energy_meV_per_magnetic_atom": 0}, {"order": "spins opposed in 2/3 of the Pu–Pu pairs at 6.09 Å and 1/3 at 6.11 Å", "energy_meV_per_magnetic_atom": 0.7}, {"order": "spins opposed in 2/3 of the Pu–Pu pairs at 6.09 Å and half at 6.11 Å", "energy_meV_per_magnetic_atom": 1.2}, {"order": "spins opposed in 2/3 of the Pu–Pu pairs at 6.09 Å and 2/3 at 6.11 Å", "energy_meV_per_magnetic_atom": 1.6}]}, "structure": {"cell": {"a": 8.626}, "sites": [["Ra", "8c", 0.25, 0.25, 0.25], ["Pu", "4a", 0, 0, 0], ["Sn", "4b", 0.5, 0.5, 0.5], ["O", "24e", 0.2583, 0, 0]], "relaxed_in": "r²SCAN+U (U = 1 eV on Pu)", "starting_structure": "a guess, made by putting other elements into another crystal's structure, with its cell estimated from like compounds, by learned potentials and a fit to DFT's volumes"}, "ground_state": {"method": "r²SCAN+U", "program": "dft", "energy_above_hull_meV_per_atom": 0}, "notes_on_the_results": {"notes": ["By their coarse meshes of k-points, the list's energies can be several meV off.", "This is the lowest state found from five collinear starts. The list's distances and energies, per Pu, are from rougher runs with fewer k-points, on the structure relaxed from parallel spins. With the full k-points, and relaxed only where that promised a gain, the best other state lies 0.8 meV per Pu higher. The list leaves out further states, from +2.7 up.", "An order of the f orbitals strains the crystal by up to 0.3% and shifts atoms by up to 0.01 Å, which is averaged out in the structure that is given.", "The electrons with a U may settle in several states, and this is the lowest that a search found in this cell. The orbitals with a U have less symmetry than the starting structure, and the atoms were free to follow. A run that starts from free atoms' orbitals, with high parallel spins, ends instead in another insulating state. Before DFT's relaxation, which may have begun from a structure that a learned potential had relaxed, that lies 16 meV per atom above the lowest state that a search of the orbitals finds."]}}